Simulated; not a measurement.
{"formula": "Nb2NiRh", "space_group": "I4/mmm", "property": "orbital make-up of the electronic states", "method": {"name": "r²SCAN, with Löwdin's projections of the states", "program": "our DFT code", "known_error": "In our tests on 61 crystals, our DFT code and VASP agreed within 0.05 eV on a centre and 1 point on a share nine times in ten, but another choice of orbitals often changes a share by 10 to 60% of itself, and typically moves a centre by 0.1 eV, or by 0.3 for an early metal's d and 0.7 for a metal's p."}, "notes": ["Our DFT code projects the states on free atoms' orbitals, made orthogonal by Löwdin's method, and our own script averages over energy, so counts and shares are approximate.", "A shell's centre is the mean energy of the middle 80% of its filled states, over all its element's atoms, and its marks are the means around their 10% and 90% points. Its count includes its share of the bonds, so a formally empty shell has one too.", "Energies are from the Fermi level, and states are counted down to −12 eV, or −17 for Nb 4d. A shell may have gaps between its marks, so its centre is a mean and needn't be a level. Weight in a distant band can pull a mark far out, and the centre too.", "Densities of states are of both spins, and are converged to about 5%, except beside narrow peaks and in dips. Those at the Fermi level are averaged over about 0.1 eV, so beside a steep edge they take in its tail.", "The rest of the states lies in shells that aren't named, such as most elements' outer s, or in no orbital, as between the atoms. Most metals' empty p shells aren't projected on, so their neighbours' counts and shares take in part of that weight."], "values": {"filled_shells": {"Nb 4d": {"electrons_per_atom": 4.2, "centre_eV": -2.46, "lower_mark_eV": -4.7, "upper_mark_eV": -0.5}, "Ni 3d": {"electrons_per_atom": 8.8, "centre_eV": -2.07, "lower_mark_eV": -3.7, "upper_mark_eV": -1.0}, "Rh 4d": {"electrons_per_atom": 8.2, "centre_eV": -3.21, "lower_mark_eV": -4.6, "upper_mark_eV": -1.2}}, "states_at_the_fermi_level_per_eV_per_atom": 0.79, "mean_states_per_eV_per_atom_in_ranges_from_the_fermi_level": {"−1.5 to 0 eV": 1.14, "−0.3 to 0 eV": 0.78, "0 to 0.3 eV": 0.79, "0 to 1.5 eV": 0.82}, "shares_at_the_fermi_level_percent": {"Nb 4d": 58, "Rh 4d": 17, "Ni 3d": 15, "the rest": 10}, "states_at_the_fermi_level_per_eV_per_atom_of_its_element": {"Nb 4d": 0.91, "Ni 3d": 0.49, "Rh 4d": 0.54}}, "structure": {"cell": {"a": 3.916, "c": 7.747}, "sites": [["Nb", "4d", 0, 0.5, 0.25], ["Ni", "2a", 0, 0, 0], ["Rh", "2b", 0, 0, 0.5]], "relaxed_in": "r²SCAN", "starting_structure": "a calculated one from the Alexandria database"}, "ground_state": {"method": "r²SCAN", "program": "our DFT code", "energy_above_hull_meV_per_atom": 60, "magnetic_order": "none"}, "notes_on_the_results": {"notes": ["Within 1.5 eV of the Fermi level the density of states, per eV and atom and averaged over about 0.1 eV, is highest (1.55) at −1.05 eV. Within 1.5 eV of the Fermi level it is lowest (0.59) at +0.75 eV."]}, "run_times": {"this_property": ["Our DFT code, r²SCAN single point with density of states (4 atoms, 10×10×10 k-mesh, 19×19×19 k-mesh for the density of states): 36 s on 4 vCPUs (Intel Xeon)."]}}